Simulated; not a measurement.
{"formula": "CsLi2HoI6", "space_group": "R-3", "property": "band gap", "method": {"name": "HSE06, without phonons or spin–orbit coupling, but for the values that name the coupling", "program": "our DFT code"}, "notes": ["Real 4f levels can lie within the gap, and absorb light below it.", "Coordinates of k are in the reciprocal axes of the conventional cell.", "The remaining notes are on the crystal's structure and ground state.", "Ho is calculated as trivalent, with its 4f electrons held in the core, so their moment and levels are left out. Its PAW file is pslibrary's, regenerated with an added f projector that was set by agreement with VASP.", "The ground state's values with spin–orbit coupling are our DFT code's without it, plus the changes that VASP finds in r²SCAN, since our DFT code can't add it with our PAW files that hold 4f electrons in the core."], "caution": "The crystal's structure or ground state is in some doubt; see the notes after the results.", "structure": {"cell": {"a": 7.437, "c": 27.358}, "sites": [["Cs", "3a", 0, 0, 0], ["Li", "6c", 0, 0, 0.1671], ["Ho", "3b", 0, 0, 0.5], ["I", "18f", 0.0024, 0.3393, 0.8956]], "relaxed_in": "r²SCAN+rVV10", "starting_structure": "a calculated one from the Alexandria database"}, "values": {"band_gap_eV": 4.36, "gap_type": "indirect", "valence_top_at": "Γ", "conduction_bottom_at": "zone-boundary point k = (0, 0.5, 1)", "least_direct_gap_eV": 4.55, "least_direct_gap_at": "Γ", "band_gap_with_spin_orbit_eV": 3.98, "least_direct_gap_with_spin_orbit_eV": 4.16}, "ground_state": {"method": "r²SCAN+rVV10", "program": "our DFT code", "energy_above_hull_meV_per_atom": 29, "band_gap_eV": 3.78, "band_gap_with_spin_orbit_eV": 3.4, "magnetic_order_without_4f_moments": "none"}, "notes_on_the_results": {"notes": ["The gap with spin–orbit coupling is HSE06's, less the 0.38 eV that the coupling takes from the gap in VASP's r²SCAN on this structure. That is only an estimate, and may be too wide, since VASP's band edges weren't searched for. The least direct gap with it is estimated in the same way. The coupling can't be added in our DFT code, since our PAW files with 4f electrons in the core are only scalar-relativistic.", "The remaining notes are on the crystal's structure and ground state.", "The ground state's band edges weren't searched for again with spin–orbit coupling, so its gap with that may be too wide."], "on_the_method": {"known_error": "In our tests on ten ionic halides to which it gave 4 to 6 eV, HSE06 was 1.1 to 2.6 eV narrower than the measured band gap."}}, "run_times": {"this_property": ["Our DFT code, HSE06 single point with band energies (10 atoms, 16 k-points, bands at 3 k-points): 43 s on 16 vCPUs (AMD EPYC)."]}}